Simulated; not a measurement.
{"formula": "CuPdSe2", "space_group": "Pmna", "property": "orbital make-up of the electronic states", "method": {"name": "r²SCAN, with Löwdin's projections of the states", "program": "our DFT code", "known_error": "In our tests on 61 crystals, our DFT code and VASP agreed within 0.05 eV on a centre and 1 point on a share nine times in ten, but another choice of orbitals often changes a share by 10 to 60% of itself, and typically moves a centre by 0.1 eV, or by 0.3 for an early metal's d and 0.7 for a metal's p."}, "notes": ["Our DFT code projects the states on free atoms' orbitals, made orthogonal by Löwdin's method, and our own script averages over energy, so counts and shares are approximate.", "A shell's centre is the mean energy of the middle 80% of its filled states, over all its element's atoms, and its marks are the means around their 10% and 90% points. Its count includes its share of the bonds, so a formally empty shell has one too.", "Energies are from the Fermi level, and states are counted down to −12 eV, or −17 for Se 4p. A shell may have gaps between its marks, so its centre is a mean and needn't be a level. Weight in a distant band can pull a mark far out, and the centre too.", "Densities of states are of both spins, and are converged to about 5%, except beside narrow peaks and in dips. Those at the Fermi level are averaged over about 0.1 eV, so beside a steep edge they take in its tail.", "The rest of the states lies in shells that aren't named, such as most elements' outer s, or in no orbital, as between the atoms. Most metals' empty p shells aren't projected on, so their neighbours' counts and shares take in part of that weight.", "These states are calculated without spin–orbit coupling, which would split Se 4p."], "structure": {"cell": {"a": 6.358, "b": 5.075, "c": 5.304}, "sites": [["Cu", "2a", 0, 0, 0], ["Pd", "2c", 0.5, 0.5, 0], ["Se", "4g", 0.25, 0.2423, 0.25]], "relaxed_in": "r²SCAN", "starting_structure": "a calculated one, made by putting other elements into a structure from the Materials Project or the Crystallography Open Database and relaxing it with the learned potential PET-OMat"}, "values": {"filled_shells": {"Cu 3d": {"electrons_per_atom": 9.6, "centre_eV": -2.82, "lower_mark_eV": -4.3, "upper_mark_eV": -1.9}, "Pd 4d": {"electrons_per_atom": 9.0, "centre_eV": -2.72, "lower_mark_eV": -5.1, "upper_mark_eV": -1.4}, "Se 4p": {"electrons_per_atom": 4.5, "centre_eV": -3.65, "lower_mark_eV": -5.9, "upper_mark_eV": -1.0}}, "states_at_the_fermi_level_per_eV_per_atom": 0.29, "mean_states_per_eV_per_atom_in_ranges_from_the_fermi_level": {"−1.5 to 0 eV": 0.63, "−0.3 to 0 eV": 0.28, "0 to 0.3 eV": 0.27, "0 to 1.5 eV": 0.31}, "shares_at_the_fermi_level_percent": {"Se 4p": 52, "Cu 3d": 26, "Pd 4d": 12, "the rest": 10}, "states_at_the_fermi_level_per_eV_per_atom_of_its_element": {"Cu 3d": 0.3, "Pd 4d": 0.14, "Se 4p": 0.3}}, "ground_state": {"method": "r²SCAN", "program": "our DFT code", "energy_above_hull_meV_per_atom": 35, "magnetic_order": "none"}, "notes_on_the_results": {"notes": ["Within 1.5 eV of the Fermi level the density of states, per eV and atom and averaged over about 0.1 eV, is highest (1.39) at −1.20 eV. Within 1.5 eV of the Fermi level it is lowest (0.23) at +0.40 eV."]}, "run_times": {"this_property": ["Our DFT code, r²SCAN single point with density of states (8 atoms, 294 k-points, 1,859-point k-mesh for the density of states): 24 s on 16 vCPUs (AMD EPYC)."]}}